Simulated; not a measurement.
{"material": "amorphous Si₄₇Te₅₃", "family": "infrared chalcogenide glasses", "design": {"base": "Te", "second": "Si", "second_percent": 47, "third": null, "third_percent": 0, "fourth": null, "fourth_percent": 0}, "nominal_atomic_percent": {"Si": 47.0, "Te": 53.0}, "method": "A learned potential (a NEP) cooled 6 melts of about 100 atoms (starting temperature 1200 K) at 0.7 K/ps, under 0.3 GPa, and another, PET-MAD, annealed them. r²SCAN+rVV10 then relaxed each glass's atoms and volume at 0 K. The melts were cooled under a load, which was chosen to bring six trial glasses near their measured densities. So fast a quench leaves more disorder than a real glass has, and the composition may really crystallise or unmix. VASP then calculated the cells in r²SCAN+rVV10 at one k-point, without spin. A learned potential proposes how the ions follow a strain or a field, and directions in which it slides are pinned. That can leave one cell's modulus a fifth too high. The moduli are Voigt's averages, an upper bound. Neighbours are counted within 0.4 Å of the sum of their covalent radii but not across four-membered rings, and their means are over the atoms. The mean bond length averages each kind of bond's median. The formation energy is from the elements' crystals and molecules, with no correction. The electrons' responses are plain r²SCAN's. The spectrum is of independent electrons on a finer mesh, with the empty bands raised by HSE06's shift. Tauc's line is fitted where α is 100,000 to 400,000 per cm. The index is at 1550 nm, from that spectrum alone. The index leaves out the defects' absorption, below the Tauc gap or under 0.25 eV in r²SCAN. A nearly gapless cell's index can be a fifth from the others'.", "check_against_measurements": {"summary": "Against measurements on chalcogenide films and glasses, this method's mean error, and its root-mean-square error in a change, were: density 3% low and 4% (32 cases, and 1 with no value); Young's modulus 14% low and 20% (32 cases); index 7% high and 11% (18 cases); dielectric constant κ 4% high and 24% (8 cases, and 2 with no value); Tauc gap 22% low and 29% (27 cases). Over amorphous materials of all sorts, they were 1% high and 2% for 50 bond lengths, and 1% high and 13% for 53 coordination numbers. Between like materials the Tauc gap did no better than predicting no change. There were too few cases to judge dielectric constant κ. No formation energy or thermal conductivity was compared.", "properties": {"density": {"bar": "met", "least_change_taken_as_resolved": "10%"}, "Young's modulus": {"bar": "missed, with an error in a change of 20%, against a bar of 13% and 44% for predicting no change", "least_change_taken_as_resolved": "22%"}, "refractive index": {"bar": "missed, with an error in a change of 11%, against a bar of 3.5% and 22% for predicting no change", "least_change_taken_as_resolved": "13%"}, "mean bond length": {"bar": "missed, with an error in a change of 2.7% among films, against a bar of 2% and 22% for predicting no change", "least_change_taken_as_resolved": "4%"}, "mean coordination number": {"bar": "missed, with an error in a change of 13% (15% among films), against a bar of 10% and 69% for predicting no change", "least_change_taken_as_resolved": "17%"}}, "failed": {"Tauc gap, between like materials": "an error in a change of 29%, against a bar of 9% and 24% for predicting no change"}}, "remarks": ["Tauc's line is fitted to the cells' mean r²SCAN spectrum of independent electrons, raised by that much, where α is 100,000 to 400,000 cm⁻¹."], "density_g_per_cm3": {"mean": 4.151, "standard_error": 0.03, "cells": 6}, "youngs_modulus_gpa": {"mean": 27.619, "standard_error": 1.206, "cells": 6}, "refractive_index": {"mean": 3.093, "standard_error": 0.058, "cells": 4}, "static_dielectric_constant": {"mean": 11.216, "standard_error": 0.303, "cells": 4}, "tauc_gap_ev": {"mean": 1.186, "standard_error": 0.049, "cells": 4}, "mean_coordination": {"mean": 2.943, "standard_error": 0.003, "cells": 6}, "mean_bond_length_angstrom": {"mean": 2.49, "standard_error": 0.001, "cells": 6}, "formation_energy_ev_per_atom": {"mean": 0.047, "standard_error": 0.003, "cells": 6}, "neighbours": {"Si": {"Si": {"number": 1.816, "median_distance_angstrom": 2.358}, "Te": {"number": 2.17, "median_distance_angstrom": 2.538}}, "Te": {"Si": {"number": 1.925, "median_distance_angstrom": 2.538}, "Te": {"number": 0.094, "median_distance_angstrom": 2.804}}}, "spectrum": {"note": "Near and below the gap it includes the defect states that so fast a quench leaves.", "photon_energy_ev": [0.2, 0.7, 1.2, 1.7, 2.2, 2.7, 3.2, 3.7, 4.2], "epsilon_2": [0.0, 0.0, 1.083, 2.297, 5.039, 7.011, 8.686, 9.9, 11.141]}, "notes_on_the_results": {"remarks": ["HSE06's highest filled and lowest empty levels at Γ, which may be a defect's, lie 1.00, 0.94, 1.15, 0.97 eV apart in the cells. It puts the six levels on each side of the gap 0.40 eV further apart, on average, than r²SCAN does.", "The cells' own indices are 3.075, 2.969, 3.248, 3.074, and those cells' mean density is 4.131 g/cm³."]}, "run_times": ["melt and quench on a learned NEP in LAMMPS, and an anneal on PET-MAD-S 1.6, 6 runs (100 atoms): 819 to 846 s each on 4 vCPUs (AMD EPYC).", "r²SCAN+rVV10 relaxation in VASP, 6 runs (100 atoms): 345 to 950 s each on 16 vCPUs (AMD EPYC, Intel Xeon).", "r²SCAN response to a field in VASP, 4 runs (100 atoms): 1,319 to 2,575 s each on 16 vCPUs (AMD EPYC).", "r²SCAN+rVV10 force constants in VASP, 4 runs (100 atoms): 460 to 742 s each on 16 vCPUs (AMD EPYC).", "r²SCAN+rVV10 elastic constants in VASP, 6 runs (100 atoms): 591 to 1,138 s each on 16 vCPUs (AMD EPYC).", "HSE06 levels in VASP, 4 runs (100 atoms): 125 to 269 s each on 16 vCPUs (AMD EPYC, Intel Xeon).", "r²SCAN optical spectrum in VASP, 4 runs (100 atoms): 526 to 951 s each on 16 vCPUs (AMD EPYC, Intel Xeon)."]}